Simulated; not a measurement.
{"formula": "Y6Ge2AsTe3", "space_group": "C2/m", "property": "plasma frequency and Fermi velocity", "method": {"name": "r²SCAN+rVV10", "program": "The DFT code and BoltzTraP2 26.3.1", "known_error": "In our tests on 28 metals, its plasma frequencies missed the measured ones by 13% in the median and were mostly too high, most of all in the magnets Fe and FeSn, at 1.7 and 2.6 times the measured."}, "notes": ["BoltzTraP2 interpolated the bands from 1411 irreducible k-points. The sums over the Fermi surface are at 300 K, without spin–orbit coupling. The plasma frequency is Drude's, unscreened. All electrons are taken to have one mean free path λ, which isn't calculated. Correlations that make electrons heavier are left out."], "structure": {"cell": {"a": 18.633, "b": 4.217, "c": 8.564, "beta": 104.51}, "sites": [["Y", "4i", 0.1613, 0, 0.1022], ["Y", "4i", 0.1736, 0, 0.5662], ["Y", "4i", 0.4915, 0, 0.7642], ["Ge", "4i", 0.3337, 0, 0.668], ["As", "2a", 0, 0, 0], ["Te", "2c", 0, 0, 0.5], ["Te", "4i", 0.3348, 0, 0.1663]], "relaxed_in": "r²SCAN+rVV10", "starting_structure": "a calculated one from the Alexandria database"}, "values": {"plasma_frequency_eV": 3.0, "rms_fermi_velocity_1e5_m_per_s": 6.83, "resistivity_times_mean_free_path_1e-16_ohm_m2": 38.0, "lowest_plasma_frequency_eV": 2.67, "highest_plasma_frequency_eV": 3.21, "resistivity_times_mean_free_path_along_best_axis_1e-16_ohm_m2": 33.4, "resistivity_times_mean_free_path_along_worst_axis_1e-16_ohm_m2": 46.7}, "ground_state": {"method": "r²SCAN+rVV10", "program": "dft", "energy_above_hull_meV_per_atom": 0, "magnetic_order": "none"}, "notes_on_the_results": {"notes": ["The plasma frequency is 3.21 eV along b, 3.09 at 31° from the normal to the ab plane and 2.67 at 9° from [10−1], with a root mean square of 3.00. On their own k-mesh, these sums have 0.20 states per eV and atom at the Fermi level.", "The resistivity times λ is 33.4 × 10⁻¹⁶ Ω m² along b, 36.3 at 26° from the normal to the ab plane and 46.7 at 4° from [10−1], with a harmonic mean of 38.0."]}, "run_times": {"this_property": ["r²SCAN+rVV10 single point with band energies, 7 runs (12 atoms, 160 k-points): from 11 s (bands at 69 k-points) to 75 s (bands at 1,411 k-points) on 16 vCPUs (AMD EPYC), summing to 3.9 min.", "BoltzTraP2, band interpolation and Boltzmann transport, 4 runs (12 atoms, 4 bands): from 5 s (69 irreducible k-points) to 12 s (1,411 irreducible k-points) on 4 vCPUs (AMD EPYC), summing to 28 s.", "Together these used 63 vCPU-minutes."]}}